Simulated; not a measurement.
{"formula": "Sn6PSe3S2", "space_group": "C2/m", "property": "Mössbauer parameters", "of": {"nucleus": "119Sn"}, "method": {"name": "r²SCAN+rVV10", "program": "dft", "known_error": "In our tests its isomer shifts missed 27 measured ones by 0.12 mm/s on average, and its splittings were typically a quarter off, and too large for tin(II)."}, "notes": ["The parameters are for atoms at rest. Velocities are for the γ ray of 23.87 keV. The splitting has the sign of eQVzz, for the excited level's tabulated quadrupole moment Q of −132 mb (Stone, IAEA, INDC(NDS)-0833, 2021). A site's number counts its element's sites in the structure's order.", "The isomer shift is against CaSnO₃ or SnO₂, from the density at the nucleus by a straight line that is fitted to the measured shifts of 27 sites. How well it ranks similar crystals hasn't been tested.", "Spin–orbit coupling is left out, which can move the gradients at and beside Sn. In our tests it moved some heavy elements' by next to nothing, and Bi's in Bi₂Se₃ by over half."], "values": {"sites": {"Sn1": {"isomer_shift_mm_per_s": 3.41, "quadrupole_splitting_mm_per_s": 0.56, "Vzz_1e21_V_per_m2": -6.79, "asymmetry": 0.11, "Vzz_axis": "along its bonds to P and Se"}, "Sn2": {"isomer_shift_mm_per_s": 3.48, "quadrupole_splitting_mm_per_s": 0.57, "Vzz_1e21_V_per_m2": -6.91, "asymmetry": 0.09, "Vzz_axis": "along its bonds to P and Se"}}, "mean_isomer_shift_mm_per_s": 3.46}, "structure": {"cell": {"a": 7.135, "b": 12.358, "c": 7.146, "beta": 109.24}, "sites": [["Sn", "4i", 0.2442, 0, 0.7595], ["Sn", "8j", 0.2404, 0.162, 0.2347], ["P", "2a", 0, 0, 0], ["Se", "2d", 0, 0.5, 0.5], ["Se", "4h", 0, 0.1631, 0.5], ["S", "4g", 0, 0.3304, 0]], "relaxed_in": "r²SCAN+rVV10", "starting_structure": "a calculated one from the Alexandria database"}, "ground_state": {"method": "r²SCAN+rVV10", "program": "dft", "energy_above_hull_meV_per_atom": 73, "magnetic_order": "none"}, "notes_on_the_results": {"notes": ["By Löwdin's projections, Sn1's valence shell holds 1.81 s and 1.81 p electrons, of which the p orbital along the axis of Vzz holds 0.65 electrons, and the two across it 0.58 each on average; Sn2's valence shell holds 1.82 s and 1.79 p electrons, of which the p orbital along the axis of Vzz holds 0.64 electrons, and the two across it 0.58 each on average. These counts move charge from anions to cations, so they compare only between sites with like neighbours, and to about 0.03 electron. In our tests an imbalance of under 0.2 electron followed the gradient poorly. In a few test crystals an s electron was worth about +3.6 mm/s of shift, and a p electron −0.4."]}, "run_times": {"this_property": ["r²SCAN+rVV10 single point with electric field gradients, 2 runs (12 atoms): 16 s (288 k-points) and 26 s (9×9×9 k-mesh) on 16 vCPUs (AMD EPYC).", "r²SCAN+rVV10 single point (12 atoms, 288 k-points): 22 s on 16 vCPUs (AMD EPYC).", "Together these used 17 vCPU-minutes."]}}